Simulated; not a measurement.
{"material": "amorphous Si₆₅P₁₇B₁₃Y₅ oxide", "family": "silicate glasses and oxynitrides", "design": {"base": "Si", "second": "P", "second_percent": 17, "third": "B", "third_percent": 13, "fourth": "Y", "fourth_percent": 5, "nitrogen": 0}, "nominal_atomic_percent": {"B": 4.34, "O": 66.61, "P": 5.68, "Si": 21.7, "Y": 1.67}, "method": "One cell of this glass, which learned potentials quenched from the melt and DFT then relaxed. One cell's values scatter about the glass's. Springs kept the hot anions from pairing. So fast a quench leaves more disorder than a real glass has, and the composition may really crystallise or unmix. VASP then calculated the cells in r²SCAN+rVV10 at one k-point, without spin. A cell counts as relaxed if no force is over 0.15 eV/Å. A learned potential proposes how the ions follow a strain or a field, and directions in which it slides are pinned. That can leave one cell's modulus a fifth too high. The moduli are Voigt's averages, an upper bound. Neighbours are counted within 1.32 times the cation's usual distance to its three nearest anions, and their means are over the cations. The mean bond length averages each kind of bond's median. The formation energy is from the elements' crystals and molecules, whose runs had their own cutoff and k-meshes, with no correction. The electrons' responses are plain r²SCAN's. The spectrum is of independent electrons on a finer mesh, with the empty bands raised by HSE06's shift. Tauc's line is fitted where α is 30,000 to 200,000 per cm, and no gap is given where it ends well below the cells' lowest transitions. The index is at 633 nm, from ε∞ in a finite field, with that spectrum's dispersion.", "check_against_measurements": {"summary": "Against measurements on dense films and bulk glasses of oxides and oxynitrides, this method's mean error, and its root-mean-square error in a change, were: density 1% low and 5% (45 cases); Young's modulus 18% low and 21% (29 cases); index 1% high and 3% (34 cases); dielectric constant κ 3% low and 37% (76 cases); Tauc gap 13% low and 23% (31 cases, and 1 with no value). Over amorphous materials of all sorts, they were 1% high and 2% for 50 bond lengths, and 1% high and 13% for 53 coordination numbers. No formation energy or thermal conductivity was compared.", "properties": {"density": {"bar": "met", "least_change_taken_as_resolved": "12%"}, "Young's modulus": {"bar": "missed, with an error in a change of 21% (23% among films), against a bar of 11% and 64% for predicting no change", "least_change_taken_as_resolved": "26%"}, "refractive index": {"bar": "missed, with an error in a change of 4.1% among films, against a bar of 3.5% and 19% for predicting no change", "least_change_taken_as_resolved": "7%"}, "dielectric constant κ": {"bar": "missed, with an error in a change of 37% (45% among films), against a bar of 15% and 90% for predicting no change", "least_change_taken_as_resolved": "57%"}, "Tauc gap": {"bar": "missed, with an error in a change of 23%, against a bar of 9% and 39% for predicting no change", "least_change_taken_as_resolved": "26%"}, "mean bond length": {"bar": "missed, with an error in a change of 2.7% among films, against a bar of 2% and 22% for predicting no change", "least_change_taken_as_resolved": "4%"}, "mean coordination number": {"bar": "missed, with an error in a change of 13% (15% among films), against a bar of 10% and 69% for predicting no change", "least_change_taken_as_resolved": "17%"}}}, "atoms_in_the_cell": {"B": 5, "O": 67, "P": 5, "Si": 22, "Y": 2}, "density_g_per_cm3": 2.353, "youngs_modulus_gpa": 49.041, "mean_coordination": 3.971, "mean_bond_length_angstrom": 1.627, "formation_energy_ev_per_atom": -2.849, "static_dielectric_constant": 4.575, "refractive_index": 1.489, "tauc_gap_ev": 6.506, "bulk_modulus_gpa": 25.474, "shear_modulus_gpa": 20.795, "electronic_dielectric_constant": 2.192, "hse06_gap_between_levels_at_gamma_ev": 6.007, "failures": [], "structure_from_the_learned_potential": {"cubic_cell_side_angstrom": 11.344, "positions_angstrom": {"B": [[4.25, 0.671, 9.135], [5.86, 6.478, 0.142], [6.927, 8.688, 3.871], [4.269, 8.343, 11.019], [2.997, 9.93, 9.595]], "O": [[0.94, 4.387, 3.393], [9.225, 6.015, 5.423], [6.632, 7.31, 1.016], [4.065, 3.282, 0.929], [7.788, 5.154, 3.319], [7.225, 10.852, 9.494], [6.483, 9.31, 2.742], [3.865, 7.611, 7.298], [6.627, 5.856, 5.604], [10.389, 8.77, 5.338], [7.043, 0.318, 4.243], [11.245, 11.004, 5.48], [7.054, 2.731, 3.58], [9.793, 2.28, 11.112], [6.892, 6.061, 10.362], [2.949, 1.808, 2.902], [4.496, 4.603, 3.028], [3.425, 10.661, 3.471], [0.821, 3.91, 8.204], [3.097, 5.637, 5.836], [2.26, 0.876, 5.33], [2.492, 9.721, 8.264], [5.509, 5.217, 0.737], [1.38, 8.222, 6.558], [8.832, 10.61, 5.843], [7.692, 7.577, 3.843], [3.435, 9.556, 5.697], [9.827, 4.978, 0.023], [7.114, 4.03, 7.503], [7.995, 3.527, 1.239], [10.697, 7.608, 0.242], [3.158, 8.719, 10.333], [4.781, 7.107, 10.805], [6.655, 9.236, 5.097], [0.378, 6.009, 9.82], [0.245, 1.774, 6.818], [4.889, 5.414, 7.598], [11.203, 6.166, 7.286], [2.48, 5.851, 8.269], [10.965, 0.085, 0.758], [0.375, 6.629, 4.78], [1.856, 10.712, 10.296], [8.019, 3.635, 9.913], [3.272, 0.893, 0.483], [7.28, 6.622, 7.97], [5.403, 1.273, 2.136], [0.2, 2.579, 1.667], [4.904, 9.23, 0.552], [0.16, 1.897, 4.148], [9.446, 9.815, 10.064], [3.148, 1.469, 9.275], [7.361, 8.439, 9.56], [7.511, 9.736, 0.358], [3.032, 5.586, 1.34], [9.2, 6.738, 9.554], [1.375, 9.038, 4.057], [4.23, 10.711, 9.493], [11.044, 4.123, 5.799], [3.56, 7.819, 3.592], [9.737, 10.378, 3.457], [4.789, 1.389, 4.652], [6.545, 11.067, 6.905], [5.406, 1.262, 8.703], [0.969, 1.834, 10.68], [9.666, 3.402, 7.866], [9.686, 3.438, 3.272], [7.91, 1.603, 8.137]], "P": [[4.271, 4.736, 1.522], [7.972, 9.753, 10.242], [3.552, 6.102, 7.172], [10.017, 10.241, 4.882], [7.689, 6.9, 9.426]], "Si": [[11.306, 3.17, 3.147], [0.871, 5.508, 8.39], [7.851, 6.147, 4.553], [8.918, 3.623, 11.269], [3.939, 1.813, 1.613], [0.569, 8.211, 5.169], [3.046, 9.214, 4.123], [10.405, 6.333, 10.71], [8.172, 3.168, 8.384], [6.75, 0.517, 8.277], [2.283, 0.944, 10.542], [10.767, 5.711, 5.768], [6.465, 5.439, 7.135], [6.071, 1.458, 3.628], [3.346, 0.819, 4.131], [11.127, 1.645, 0.447], [0.664, 1.1, 5.407], [2.806, 8.862, 6.992], [8.155, 3.666, 2.847], [11.109, 3.252, 7.179], [7.219, 10.686, 5.495], [6.327, 8.858, 1.212]], "Y": [[2.624, 5.746, 3.573], [0.036, 9.637, 11.189]]}}, "structure_relaxed_by_dft": {"cubic_cell_side_angstrom": 11.359, "positions_angstrom": {"B": [[4.249, 0.611, 9.149], [5.87, 6.47, 0.134], [6.916, 8.687, 3.884], [4.226, 8.301, 11.042], [2.975, 9.905, 9.633]], "O": [[0.961, 4.421, 3.388], [9.259, 6.05, 5.434], [6.622, 7.322, 1.015], [4.03, 3.321, 0.937], [7.818, 5.153, 3.352], [7.262, 10.829, 9.479], [6.439, 9.304, 2.764], [3.841, 7.629, 7.298], [6.663, 5.88, 5.631], [10.407, 8.801, 5.279], [7.016, 0.305, 4.23], [11.254, 11.031, 5.391], [7.097, 2.722, 3.579], [9.806, 2.277, 11.151], [6.916, 6.055, 10.4], [2.939, 1.811, 2.894], [4.498, 4.61, 3.036], [3.454, 10.686, 3.482], [0.827, 3.898, 8.191], [3.103, 5.656, 5.845], [2.258, 0.886, 5.32], [2.472, 9.718, 8.296], [5.515, 5.218, 0.755], [1.359, 8.27, 6.543], [8.855, 10.639, 5.796], [7.699, 7.587, 3.847], [3.424, 9.601, 5.72], [9.863, 4.972, 0.049], [7.117, 4.034, 7.522], [7.996, 3.551, 1.236], [10.742, 7.6, 0.266], [3.108, 8.68, 10.362], [4.788, 7.09, 10.793], [6.67, 9.244, 5.115], [0.382, 5.987, 9.832], [0.213, 1.77, 6.788], [4.903, 5.453, 7.605], [11.252, 6.172, 7.291], [2.497, 5.842, 8.276], [11.027, 0.103, 0.793], [0.39, 6.648, 4.779], [1.85, 10.705, 10.342], [8.063, 3.663, 9.923], [3.273, 0.925, 0.464], [7.312, 6.616, 8.013], [5.399, 1.317, 2.127], [0.251, 2.617, 1.641], [4.816, 9.18, 0.606], [0.18, 1.93, 4.122], [9.433, 9.809, 10.205], [3.138, 1.408, 9.256], [7.392, 8.423, 9.619], [7.402, 9.776, 0.36], [3.059, 5.641, 1.358], [9.224, 6.722, 9.598], [1.405, 9.053, 4.036], [4.223, 10.669, 9.538], [11.064, 4.138, 5.789], [3.609, 7.838, 3.636], [9.709, 10.384, 3.408], [4.791, 1.429, 4.641], [6.589, 11.095, 6.904], [5.41, 1.201, 8.725], [0.966, 1.837, 10.666], [9.673, 3.413, 7.849], [9.723, 3.454, 3.235], [7.918, 1.611, 8.185]], "P": [[4.275, 4.759, 1.533], [7.956, 9.753, 10.295], [3.557, 6.118, 7.18], [10.024, 10.263, 4.824], [7.718, 6.892, 9.469]], "Si": [[11.346, 3.2, 3.12], [0.888, 5.496, 8.403], [7.88, 6.167, 4.569], [8.939, 3.629, 11.292], [3.927, 1.84, 1.602], [0.573, 8.237, 5.142], [3.077, 9.239, 4.141], [10.441, 6.324, 10.745], [8.189, 3.179, 8.397], [6.776, 0.503, 8.294], [2.272, 0.932, 10.542], [10.8, 5.73, 5.774], [6.484, 5.455, 7.158], [6.08, 1.476, 3.618], [3.353, 0.834, 4.129], [11.16, 1.66, 0.447], [0.66, 1.113, 5.376], [2.787, 8.888, 7.005], [8.181, 3.678, 2.842], [11.116, 3.254, 7.164], [7.232, 10.7, 5.487], [6.27, 8.86, 1.233]], "Y": [[2.638, 5.781, 3.584], [0.044, 9.642, 11.27]]}}, "run_times": ["melt and quench on the learned potential PET-MAD-S 1.6 (with VASP's single points, to correct its pressure), 6 runs (101 to 102 atoms): 3,636 to 6,829 s each on 4 vCPUs (AMD EPYC, Intel Xeon).", "r²SCAN+rVV10 relaxation in VASP, 6 runs (101 to 102 atoms): 235 to 1,285 s each on 16 vCPUs (AMD EPYC, Intel Xeon).", "r²SCAN response to a field in VASP, 4 runs (101 to 102 atoms): 732 to 1,963 s each on 16 vCPUs (AMD EPYC, Intel Xeon).", "r²SCAN response to a field in VASP (again, by damped steps, as the Born charges had missed their sum rule), 2 runs (102 atoms): 2,351 to 2,822 s each on 16 vCPUs (AMD EPYC).", "r²SCAN+rVV10 force constants in VASP, 4 runs (101 to 102 atoms): 460 to 791 s each on 16 vCPUs (AMD EPYC, Intel Xeon).", "r²SCAN+rVV10 elastic constants in VASP, 6 runs (101 to 102 atoms): 690 to 1,268 s each on 16 vCPUs (AMD EPYC, Intel Xeon).", "HSE06 levels in VASP, 4 runs (101 to 102 atoms): 195 to 439 s each on 16 vCPUs (AMD EPYC).", "r²SCAN optical spectrum in VASP, 4 runs (101 to 102 atoms): 349 to 876 s each on 16 vCPUs (AMD EPYC, Intel Xeon)."]}